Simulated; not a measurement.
{"material": "amorphous Fe₅₇B₂₀Hf₁₃W₁₀", "nominal_atomic_percent": {"B": 20.0, "Fe": 57.0, "Hf": 13.0, "W": 10.0}, "how_its_cells_were_made": "The learned potential PET-OMat-S 1.0 cooled 4 melts of about 100 atoms (starting temperature 4400 to 4500 K) at 120 K/ps, with its pressure corrected to DFT's, to 45% of their starting temperature, and then to 300 K in a few ps. VASP, in r²SCAN at one k-point, with collinear spin from a ferromagnetic start, then relaxed each glass's atoms and volume at 0 K. So fast a quench leaves more disorder than a real glass has, and the composition may really crystallise or unmix.", "cell": "Number 3 of 4. One cell's values scatter about the glass's.", "atoms_in_the_cell": {"B": 20, "Fe": 57, "Hf": 13, "W": 10}, "structure": {"method": "A learned potential's quench, relaxed in r²SCAN by VASP.", "cubic_cell_side_angstrom": 10.661, "positions_angstrom": {"B": [[7.75, 3.6, 1.56], [4.8, 9.53, 6.15], [9.79, 7.87, 8.39], [8.75, 8.9, 1.19], [1.18, 5.14, 5.7], [7.49, 5.25, 4.43], [6.3, 1.27, 7.95], [5.26, 3.77, 9.71], [0.76, 8.81, 3.14], [8.5, 6.72, 4.55], [10.37, 6.19, 8.93], [3.18, 7.13, 0.02], [5.98, 6.2, 1.23], [0.02, 1.0, 9.72], [9.04, 10.05, 5.65], [4.66, 1.35, 0.9], [6.55, 7.65, 7.78], [6.28, 8.56, 6.17], [7.7, 8.54, 2.59], [4.22, 3.56, 6.28]], "Fe": [[5.65, 4.79, 5.36], [9.78, 4.17, 8.46], [4.78, 1.57, 9.34], [4.58, 7.55, 7.13], [2.99, 5.63, 2.2], [6.09, 2.79, 6.72], [5.87, 9.36, 3.55], [7.08, 3.18, 8.77], [0.35, 2.09, 7.84], [3.62, 3.24, 0.46], [10.2, 8.25, 4.87], [10.38, 9.75, 9.26], [0.16, 2.05, 3.59], [9.8, 5.18, 4.35], [9.86, 3.83, 2.09], [1.45, 3.42, 1.53], [8.06, 5.29, 2.42], [3.26, 5.33, 6.53], [7.85, 8.6, 4.68], [0.14, 1.36, 1.22], [9.03, 0.04, 0.18], [7.92, 8.86, 9.51], [3.34, 9.29, 8.11], [1.9, 7.23, 6.7], [3.27, 6.32, 8.72], [10.37, 3.58, 6.02], [6.92, 0.8, 10.03], [8.16, 1.6, 1.82], [4.86, 10.08, 10.4], [6.67, 6.89, 3.23], [4.23, 0.96, 6.95], [1.65, 10.54, 2.23], [1.22, 4.97, 7.81], [4.16, 10.33, 2.02], [1.25, 10.56, 4.49], [1.16, 4.26, 3.7], [2.63, 1.07, 0.3], [6.18, 2.69, 0.55], [4.98, 2.45, 4.68], [1.95, 0.46, 8.77], [2.73, 9.29, 0.03], [1.77, 7.65, 1.55], [8.33, 8.7, 7.09], [1.02, 2.8, 9.96], [4.4, 5.37, 0.06], [0.22, 9.29, 0.95], [9.23, 5.22, 0.12], [6.85, 4.93, 10.63], [7.6, 7.24, 0.76], [3.41, 4.45, 4.39], [7.06, 6.65, 6.02], [2.84, 9.13, 5.68], [6.8, 9.83, 1.23], [4.04, 0.19, 4.52], [9.79, 7.52, 10.48], [9.89, 1.26, 5.59], [2.9, 8.82, 3.3]], "Hf": [[2.06, 2.36, 5.76], [9.29, 10.34, 3.17], [8.06, 2.88, 4.17], [6.74, 0.31, 5.52], [0.49, 9.66, 6.89], [8.65, 0.85, 7.88], [9.02, 2.67, 10.36], [3.16, 3.37, 8.53], [1.33, 5.41, 10.63], [5.49, 4.33, 2.67], [3.07, 2.1, 2.85], [4.48, 7.14, 4.61], [9.87, 7.08, 2.43]], "W": [[4.65, 7.86, 1.67], [5.98, 1.15, 2.77], [5.45, 7.49, 9.81], [1.57, 6.8, 4.19], [8.02, 4.4, 6.62], [8.06, 6.28, 8.7], [1.35, 7.85, 9.17], [5.61, 5.27, 8.01], [5.94, 9.78, 8.13], [10.0, 6.4, 6.61]]}}, "density": {"method": "The volume that VASP's r²SCAN gave after the learned potential's quench.", "known_error": "Against 31 measured amorphous metals it was 3% high on average, and its root-mean-square error in a change was 9%.", "g_per_cm3": 10.4}}